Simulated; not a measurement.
{"formula": "AgCu3In4Te8", "space_group": "P1", "property": "second-order optical susceptibility", "method": {"name": "r²SCAN perturbation theory to third order, for the electrons at low frequency with the ions held, on the structure from r²SCAN+rVV10", "program": "The DFT code, with our own scripts for the figures over directions", "known_error": "The error of these figures isn't known, since our tests against measurement counted no such run."}, "notes": ["The response has local fields but no excitons, and keeps r²SCAN's own gap, which is about 0.5 eV on its k-mesh, though a mesh can miss the band edges.", "Copper's filled 3d levels lie too high in r²SCAN, which often makes the gap far too narrow, so the electrons' response may be several times too large.", "If spin–orbit coupling, which this response leaves out, makes the real gap narrower than r²SCAN's is without it, the electrons' response is probably larger, and if it closes or inverts the gap these values don't hold.", "The remaining notes are on the crystal's structure and ground state.", "The ground state's two gaps alone don't show whether spin–orbit coupling has inverted the bands.", "r²SCAN+rVV10 puts Cu's and Ag's filled d levels too high, so such a compound's gap is typically 0.6 to 1.1 eV too narrow, and can close.", "With spin–orbit coupling a gap in r²SCAN+rVV10 is usually too narrow, unless the bands are inverted, so it needn't be nearer the real one than the gap without."], "caution": "Some of these results are doubtful; see the notes after them.", "structure": {"cell": {"a": 6.255, "b": 7.669, "c": 11.719, "alpha": 77.33, "beta": 74.52, "gamma": 65.94}, "sites": [["Ag", "1a", 0, 0, 0], ["Cu", "1a", -0.002, 0.5024, 0.4978], ["Cu", "1a", 0.7463, 0.1274, 0.3798], ["Cu", "1a", 0.7517, 0.6254, 0.8675], ["In", "1a", 0.2471, 0.3764, 0.1273], ["In", "1a", 0.2506, 0.8768, 0.6197], ["In", "1a", 0.5002, 0.2561, 0.7444], ["In", "1a", 0.4981, 0.7466, 0.2529], ["Te", "1a", 0.0875, 0.813, 0.4357], ["Te", "1a", 0.1013, 0.3305, 0.9322], ["Te", "1a", 0.3682, 0.2085, 0.5452], ["Te", "1a", 0.4005, 0.6872, 0.0475], ["Te", "1a", 0.6386, 0.064, 0.1994], ["Te", "1a", 0.6573, 0.5658, 0.6828], ["Te", "1a", 0.8674, 0.9218, 0.8163], ["Te", "1a", 0.8731, 0.4206, 0.3301]], "relaxed_in": "r²SCAN+rVV10", "starting_structure": "a calculated one from the Materials Project"}, "values": {"powder_d_pm_per_V": null, "largest_d_with_pump_and_harmonic_polarised_alike_pm_per_V": null}, "ground_state": {"method": "r²SCAN+rVV10", "program": "dft", "energy_above_hull_meV_per_atom": 2, "magnetic_order": "none"}, "notes_on_the_results": {"notes": ["This run failed a check, so its figures are only in these notes, as calculated, and aren't given as values. In r²SCAN+rVV10 the least direct gap is only 0.46 eV, under our limit of 0.7 eV, below which a response of third order depends strongly on the gap, and may not be converged.", "d = χ⁽²⁾/2 in pm/V, with x along a and y in the plane of a and b: d₁₂ = +184, d₁₃ = −182, d₁₄ = −140, d₃₃ = −17.0, d₁₆ = +13.6, d₃₂ = +9.78, d₃₁ = +8.66, d₂₂ = −7.12, d₂₃ = −4.48, d₁₁ = −0.12, and symmetry gives the rest.", "Kurtz and Perry's root mean square over orientations, as for a powder, is 195 pm/V. With the pump and its harmonic polarised alike, d reaches 267 pm/V, at θ = 74° from z and φ = −54° from x.", "The electrons' refractive index at low frequency is 3.348 for light polarised at θ = 67° from z and φ = 88° from x; 3.391 at θ = 55° from z and φ = −164° from x; 3.393 at θ = 44° from z and φ = −28° from x (x lies along a, and z is normal to a and b). Miller's ratio, the powder's d over the cube of the mean susceptibility of 10.4, is 0.173 pm/V. The run bounds its own numerical error at 0.43 pm/V in an entry of d."]}, "run_times": {"this_property": ["r²SCAN DFPT Raman tensors and χ⁽²⁾ with their ground state (16 atoms, 24 k-points, 168-point k-mesh for the density and further k-points of its own for the field's response): 5.8 h on 16 vCPUs (Intel Xeon)."]}}